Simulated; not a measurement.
{"formula": "V2TeSe3", "space_group": "P-6m2", "property": "plasma frequency and Fermi velocity", "method": {"name": "r²SCAN+rVV10", "program": "The DFT code and BoltzTraP2 26.3.1", "known_error": "In our tests on 28 metals, its plasma frequencies missed the measured ones by 13% in the median and were mostly too high, most of all in the magnets Fe and FeSn, at 1.7 and 2.6 times the measured."}, "notes": ["BoltzTraP2 interpolated the bands from 225 irreducible k-points. The sums over the Fermi surface are at 300 K, without spin–orbit coupling. The plasma frequency is Drude's, unscreened. All electrons are taken to have one mean free path λ, which isn't calculated. Correlations that make electrons heavier are left out.", "These are the figures of the magnetic order that is given, and can change much with that order.", "The remaining notes are on the crystal's structure and ground state.", "Without a U, r²SCAN+rVV10 can turn an insulating sulfide or selenide with moments into a metal, as r²SCAN did GaV₄S₈ in our tests, though most such metals had no gap in HSE06 either.", "r²SCAN+rVV10 can give a metal moments that are too large, or that the real one lacks, and can choose the wrong order."], "caution": "Some of these results are doubtful; see the notes after them.", "values": {"plasma_frequency_eV": 0.74, "rms_fermi_velocity_1e5_m_per_s": 2.07, "resistivity_times_mean_free_path_1e-16_ohm_m2": 200, "lowest_plasma_frequency_eV": 0.03, "highest_plasma_frequency_eV": 0.9, "resistivity_times_mean_free_path_along_best_axis_1e-16_ohm_m2": 133, "resistivity_times_mean_free_path_along_worst_axis_1e-16_ohm_m2": null, "spin_polarisation_of_current_percent": 89}, "structure": {"cell": {"a": 3.4, "c": 26.221}, "sites": [["V", "1a", 0, 0, 0], ["V", "1b", 0, 0, 0.5], ["V", "2h", "1/3", "2/3", 0.2424], ["Te", "2h", "1/3", "2/3", 0.4312], ["Se", "2g", 0, 0, 0.1827], ["Se", "2g", 0, 0, 0.3021], ["Se", "2h", "1/3", "2/3", 0.0597]], "relaxed_in": "r²SCAN+rVV10", "starting_structure": "a calculated one from the Alexandria database"}, "ground_state": {"method": "r²SCAN+rVV10", "program": "dft", "energy_above_hull_meV_per_atom": 126, "magnetic_order": "ferrimagnetic", "kind_of_order_is_decided_in_this_method": false}, "notes_on_the_results": {"notes": ["The plasma frequency is 0.90 eV in the ab plane and 0.03 along c, with a root mean square of 0.74.", "The resistivity times λ is 133 × 10⁻¹⁶ Ω m² in the ab plane and over 100000 along c, with a harmonic mean of 200. A product of over 999 isn't given as a value, since it is only rough, and the k-mesh's noise can make it far too low.", "The mean plasma frequency is 0.18 eV for the spin of the positive moments and 0.72 eV for the spin of the negative moments, which add in squares. In these sums the two spins have 0.02 and 0.09 states per eV and atom, with root-mean-square velocities of 1.29 and 2.18 × 10⁵ m/s. With one relaxation time, the current's spin polarisation is 89%, in favour of the spin of the negative moments.", "A plasma frequency under 0.2 eV may be mostly the k-mesh's noise.", "In this method it has few carriers, whose number rests on a slight overlap of the bands, so these figures are only rough.", "The remaining notes are on the crystal's structure and ground state.", "Another structure of this formula, one from OQMD in space group Pm, lies 51 meV per atom below the crystal.", "The magnetic order is undecided, since the lowest states are too close to rank with confidence. Its opposed V moments are equal, as in an antiferromagnet, and it counts as ferrimagnetic only because no symmetry relates their sites."]}, "run_times": {"this_property": ["r²SCAN+rVV10 single point with band energies, 5 runs (12 atoms, 450 k-points, spin-polarised): from 49 s (bands at 48 k-points) to 1.7 min (bands at 320 k-points) on 16 vCPUs (Intel Xeon), summing to 6.2 min.", "BoltzTraP2, band interpolation and Boltzmann transport, 3 runs (12 atoms, 15 bands): from 4 s (48 irreducible k-points) to 5 s (225 irreducible k-points) on 4 vCPUs (AMD EPYC), summing to 13 s.", "Together these used 1.7 vCPU-hours."]}}